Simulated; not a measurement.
{"material": "amorphous Sn₅₄Zn₂₃Zr₁₄W₉ oxide", "family": "amorphous oxide semiconductors", "design": {"base": "Sn", "second": "Zr", "second_percent": 14, "third": "Zn", "third_percent": 23, "fourth": "W", "fourth_percent": 9}, "nominal_atomic_percent": {"O": 65.03, "Sn": 18.88, "W": 3.15, "Zn": 8.04, "Zr": 4.9}, "method": "One cell of this glass, which learned potentials quenched from the melt and DFT then relaxed. One cell's values scatter about the glass's. Springs kept the hot anions from pairing. So fast a quench leaves more disorder than a real glass has, and the composition may really crystallise or unmix. VASP then calculated the cells in r²SCAN+rVV10 at one k-point, without spin. A cell counts as relaxed if no force is over 0.15 eV/Å. A learned potential proposes how the ions follow a strain or a field, and directions in which it slides are pinned. That can leave one cell's modulus a fifth too high. The moduli are Voigt's averages, an upper bound. Neighbours are counted within 1.32 times the cation's usual distance to its three nearest anions, and their means are over the cations. The mean bond length averages each kind of bond's median. The formation energy is from the elements' crystals and molecules, whose runs had their own cutoff and k-meshes, with no correction. The electrons' responses are plain r²SCAN's. The spectrum is of independent electrons on a finer mesh, with the empty bands raised by HSE06's shift. Tauc's line is fitted where α is 30,000 to 200,000 per cm, and no gap is given where it ends well below the cells' lowest transitions. The index is at 633 nm, from ε∞ in a finite field, with that spectrum's dispersion.", "check_against_measurements": {"summary": "Against measurements on dense films and bulk glasses of oxides and oxynitrides, this method's mean error, and its root-mean-square error in a change, were: density 1% low and 5% (45 cases); Young's modulus 18% low and 21% (29 cases); index 1% high and 3% (34 cases); dielectric constant κ 3% low and 37% (76 cases); Tauc gap 13% low and 23% (31 cases, and 1 with no value). Over amorphous materials of all sorts, they were 1% high and 2% for 50 bond lengths, and 1% high and 13% for 53 coordination numbers. No formation energy or thermal conductivity was compared.", "properties": {"density": {"bar": "met", "least_change_taken_as_resolved": "12%"}, "Young's modulus": {"bar": "missed, with an error in a change of 21% (23% among films), against a bar of 11% and 64% for predicting no change", "least_change_taken_as_resolved": "26%"}, "refractive index": {"bar": "missed, with an error in a change of 4.1% among films, against a bar of 3.5% and 19% for predicting no change", "least_change_taken_as_resolved": "7%"}, "dielectric constant κ": {"bar": "missed, with an error in a change of 37% (45% among films), against a bar of 15% and 90% for predicting no change", "least_change_taken_as_resolved": "57%"}, "mean bond length": {"bar": "missed, with an error in a change of 2.7% among films, against a bar of 2% and 22% for predicting no change", "least_change_taken_as_resolved": "4%"}, "mean coordination number": {"bar": "missed, with an error in a change of 13% (15% among films), against a bar of 10% and 69% for predicting no change", "least_change_taken_as_resolved": "17%"}}}, "atoms_in_the_cell": {"O": 64, "Sn": 18, "W": 4, "Zn": 8, "Zr": 4}, "density_g_per_cm3": 6.198, "youngs_modulus_gpa": 105.952, "mean_coordination": 5.441, "mean_bond_length_angstrom": 2.032, "formation_energy_ev_per_atom": -2.019, "bulk_modulus_gpa": 88.967, "shear_modulus_gpa": 40.703, "failures": [], "structure_from_the_learned_potential": {"cubic_cell_side_angstrom": 10.892, "positions_angstrom": {"O": [[1.019, 6.363, 4.138], [2.211, 10.816, 2.377], [1.288, 4.002, 6.369], [2.074, 6.798, 6.643], [8.819, 4.559, 10.483], [3.52, 2.52, 6.849], [7.359, 0.688, 5.27], [6.267, 9.049, 4.296], [3.902, 9.049, 3.367], [1.606, 8.573, 8.412], [8.097, 2.073, 7.902], [10.032, 1.292, 2.353], [10.599, 10.76, 10.187], [8.529, 2.841, 4.708], [5.077, 7.392, 1.724], [4.394, 2.113, 10.34], [8.522, 7.859, 5.907], [7.668, 6.745, 0.82], [8.636, 4.719, 2.403], [4.708, 0.729, 4.274], [4.245, 10.434, 8.859], [3.755, 9.838, 5.982], [9.238, 5.331, 4.965], [2.127, 7.598, 1.908], [1.533, 1.944, 0.932], [10.773, 9.329, 1.807], [5.693, 1.063, 7.087], [2.077, 1.482, 4.803], [9.359, 10.538, 7.888], [5.746, 3.427, 8.034], [3.05, 7.307, 10.463], [3.968, 6.536, 4.238], [4.832, 10.362, 0.985], [3.822, 4.983, 8.967], [1.116, 10.693, 7.005], [1.334, 9.34, 4.719], [2.925, 4.67, 1.029], [4.453, 7.259, 8.07], [10.265, 2.291, 9.376], [4.37, 5.143, 6.284], [6.348, 4.173, 2.118], [10.51, 1.835, 6.388], [9.778, 7.345, 3.045], [3.028, 4.028, 4.008], [9.173, 7.201, 8.374], [0.25, 3.649, 3.845], [7.054, 0.968, 2.317], [9.675, 4.726, 7.561], [6.813, 6.667, 3.843], [2.26, 10.303, 10.866], [2.161, 1.411, 8.712], [5.876, 3.099, 4.591], [0.564, 4.874, 1.611], [6.068, 4.813, 10.515], [6.786, 9.148, 10.174], [7.951, 0.811, 10.492], [9.349, 10.124, 4.484], [6.545, 9.329, 7.203], [3.84, 2.333, 2.146], [1.187, 5.515, 9.444], [7.978, 9.233, 2.001], [6.706, 6.269, 8.058], [10.564, 6.961, 0.073], [7.075, 4.623, 6.148]], "Sn": [[0.424, 0.249, 1.24], [2.464, 5.408, 5.297], [10.08, 5.745, 9.398], [2.904, 10.645, 4.243], [6.938, 2.483, 6.301], [1.384, 10.436, 9.051], [1.618, 1.888, 6.747], [6.859, 10.416, 0.835], [1.643, 6.198, 0.54], [10.263, 3.685, 5.731], [4.271, 1.541, 8.431], [2.574, 6.777, 8.591], [10.353, 5.372, 3.186], [5.682, 10.456, 5.694], [8.599, 0.991, 3.642], [3.389, 0.915, 0.821], [0.815, 8.229, 3.206], [8.358, 6.077, 6.827]], "W": [[7.46, 5.029, 0.731], [5.055, 7.665, 3.44], [5.241, 5.157, 7.815], [9.068, 1.099, 9.081]], "Zn": [[2.113, 8.834, 6.501], [10.291, 10.721, 6.084], [8.421, 8.887, 7.676], [5.586, 2.074, 2.868], [3.944, 2.566, 4.941], [9.334, 8.099, 1.032], [3.434, 8.768, 0.913], [4.308, 4.056, 10.811]], "Zr": [[7.213, 4.618, 3.951], [5.429, 8.889, 8.767], [8.225, 8.437, 3.989], [1.952, 3.414, 2.381]]}}, "structure_relaxed_by_dft": {"cubic_cell_side_angstrom": 10.863, "positions_angstrom": {"O": [[1.004, 6.353, 4.127], [2.18, 10.786, 2.371], [1.29, 3.997, 6.349], [2.061, 6.764, 6.623], [8.805, 4.518, 10.463], [3.519, 2.49, 6.81], [7.336, 0.689, 5.264], [6.241, 9.017, 4.293], [3.887, 9.043, 3.319], [1.606, 8.523, 8.403], [8.102, 2.089, 7.885], [10.002, 1.304, 2.351], [10.572, 10.746, 10.136], [8.506, 2.847, 4.719], [5.084, 7.387, 1.681], [4.405, 2.085, 10.327], [8.51, 7.872, 5.9], [7.653, 6.703, 0.814], [8.596, 4.682, 2.406], [4.692, 0.728, 4.267], [4.203, 10.396, 8.82], [3.737, 9.783, 5.956], [9.193, 5.324, 4.957], [2.106, 7.582, 1.898], [1.522, 1.938, 0.903], [10.713, 9.309, 1.785], [5.694, 1.037, 7.098], [2.035, 1.474, 4.782], [9.338, 10.529, 7.857], [5.727, 3.403, 8.025], [3.062, 7.267, 10.435], [3.938, 6.528, 4.202], [4.834, 10.329, 0.951], [3.811, 4.949, 8.931], [1.134, 10.665, 6.991], [1.308, 9.319, 4.707], [2.9, 4.64, 1.033], [4.459, 7.207, 8.04], [10.296, 2.327, 9.336], [4.377, 5.139, 6.254], [6.313, 4.128, 2.139], [10.48, 1.828, 6.387], [9.732, 7.328, 3.035], [3.02, 4.008, 3.986], [9.187, 7.191, 8.36], [0.234, 3.639, 3.844], [7.04, 0.992, 2.297], [9.647, 4.714, 7.545], [6.782, 6.653, 3.822], [2.254, 10.252, 10.841], [2.168, 1.416, 8.706], [5.866, 3.097, 4.601], [0.549, 4.857, 1.61], [6.043, 4.771, 10.498], [6.836, 9.16, 10.111], [7.97, 0.858, 10.481], [9.338, 10.111, 4.452], [6.504, 9.284, 7.196], [3.811, 2.312, 2.152], [1.186, 5.47, 9.417], [7.932, 9.212, 1.991], [6.712, 6.28, 8.053], [10.537, 6.935, 0.075], [7.041, 4.637, 6.174]], "Sn": [[0.409, 0.255, 1.229], [2.464, 5.399, 5.263], [10.055, 5.705, 9.381], [2.89, 10.617, 4.232], [6.912, 2.478, 6.316], [1.411, 10.393, 9.02], [1.615, 1.888, 6.738], [6.857, 10.418, 0.815], [1.64, 6.173, 0.539], [10.232, 3.679, 5.732], [4.267, 1.551, 8.413], [2.573, 6.729, 8.567], [10.308, 5.363, 3.178], [5.658, 10.425, 5.687], [8.568, 1.013, 3.644], [3.376, 0.899, 0.818], [0.79, 8.218, 3.188], [8.352, 6.092, 6.81]], "W": [[7.442, 4.98, 0.746], [5.042, 7.655, 3.407], [5.25, 5.158, 7.791], [9.097, 1.122, 9.063]], "Zn": [[2.097, 8.781, 6.474], [10.273, 10.683, 6.058], [8.386, 8.88, 7.722], [5.584, 2.14, 2.825], [3.93, 2.542, 4.901], [9.28, 8.079, 1.005], [3.439, 8.727, 0.912], [4.278, 4.029, 10.777]], "Zr": [[7.178, 4.618, 3.975], [5.402, 8.857, 8.769], [8.205, 8.435, 3.977], [1.916, 3.384, 2.378]]}}, "run_times": ["melt and quench on the learned potential PET-MAD-S 1.6 (with VASP's single points, to correct its pressure), 6 runs (98 to 100 atoms): 3,871 to 5,846 s each on 16 vCPUs (AMD EPYC).", "r²SCAN+rVV10 relaxation in VASP, 6 runs (98 to 100 atoms): 1,867 to 6,160 s each on 16 vCPUs (AMD EPYC, Intel Xeon).", "r²SCAN response to a field in VASP, 4 runs (100 atoms): 1,722 to 3,503 s each on 16 vCPUs (AMD EPYC, Intel Xeon).", "r²SCAN+rVV10 force constants in VASP, 4 runs (100 atoms): 1,384 to 2,836 s each on 16 vCPUs (AMD EPYC).", "r²SCAN+rVV10 elastic constants in VASP, 6 runs (98 to 100 atoms): 2,167 to 4,981 s each on 16 vCPUs (AMD EPYC, Intel Xeon).", "HSE06 levels in VASP, 4 runs (100 atoms): 290 to 565 s each on 16 vCPUs (AMD EPYC).", "r²SCAN optical spectrum in VASP, 4 runs (100 atoms): 2,081 to 3,054 s each on 16 vCPUs (AMD EPYC)."]}